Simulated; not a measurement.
{"formula": "MgZnSi2P4", "space_group": "I-4", "property": "band gap", "method": {"name": "HSE06, without phonons or spin–orbit coupling, but for the values that name the coupling", "program": "dft", "known_error": "In our tests on 150 semiconductors to which it gave 1 to 4 eV, HSE06 missed the measured gap by 0.3 eV on average, and was up to about 1 eV too narrow in ionic ones."}, "structure": {"cell": {"a": 5.526, "c": 10.43}, "sites": [["Mg", "2a", 0, 0, 0], ["Zn", "2c", 0, 0.5, 0.25], ["Si", "2b", 0, 0, 0.5], ["Si", "2d", 0, 0.5, 0.75], ["P", "8g", 0.2201, 0.2414, 0.6288]], "relaxed_in": "r²SCAN", "starting_structure": "a calculated one from the Open Quantum Materials Database"}, "values": {"band_gap_eV": 2.01, "gap_type": "direct", "valence_top_at": "Γ", "conduction_bottom_at": "Γ", "least_direct_gap_eV": 2.01, "band_gap_with_spin_orbit_eV": 2.0}, "ground_state": {"method": "r²SCAN", "program": "dft", "energy_above_hull_meV_per_atom": 16, "band_gap_eV": 1.6, "magnetic_order": "none"}, "notes_on_the_results": {"notes": ["The gap with spin–orbit coupling is HSE06's, less the 0.01 eV that the coupling takes from the gap in r²SCAN on this structure."]}, "run_times": {"this_property": ["HSE06 single point with band energies (8 atoms, 4×4×4 k-mesh, bands at 1 k-point): 22 s on 16 vCPUs (AMD EPYC).", "r²SCAN+SOC single point with band energies (8 atoms, 4×4×4 k-mesh, with a search for the band edges): 32 s on 16 vCPUs (Intel Xeon).", "Together these used 14 vCPU-minutes.", "Of these, the runs added for a study of the band edges with spin–orbit coupling used 8.5 vCPU-minutes."]}}